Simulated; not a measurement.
{"formula": "Mg2B2O5", "space_group": "P-1", "property": "dielectric response", "method": {"name": "r²SCAN perturbation theory, at 0 K", "program": "dft", "known_error": "In our tests against measurements, in r²SCAN, electronic permittivities of main-group and closed-shell compounds were typically 4% too high (65 crystals), and static ones under 20 were 4% off (85, mostly measured at room temperature)."}, "notes": ["The indices and the reflectance, at normal incidence, hold well below the gap and above the vibrations, and the polarisability is by Clausius and Mossotti's relation. A single permittivity is a mean over directions, and the single index and the reflectance follow from the mean electronic permittivity. The principal indices are listed lowest first, and the birefringence is their spread.", "Tensors have x along a and y in the plane of a and b, and a Born tensor is that of the atom at its site's listed position, with a row for each direction of the field. An element's sites are numbered in the structure's order.", "The listed frequencies are harmonic, at Γ and transverse, with each degenerate set given once. Stability away from Γ wasn't calculated.", "The remaining notes are on the crystal's structure and ground state.", "The gap in r²SCAN is typically 20 to 30% too narrow, by our tests."], "values": {"static_permittivity": 6.69, "electronic_permittivity": 2.69, "ionic_permittivity": 4.0, "refractive_index": 1.64, "principal_refractive_indices": [1.589, 1.66, 1.666], "birefringence": 0.077, "reflectance_below_the_gap": 0.059, "electronic_polarisability_Å3_per_formula_unit": 7.33, "static_permittivity_tensor": [[6.67, -0.49, -0.12], [-0.49, 6.87, 0.26], [-0.12, 0.26, 6.53]], "electronic_permittivity_tensor": [[2.57, -0.07, 0.07], [-0.07, 2.75, 0.03], [0.07, 0.03, 2.74]], "born_charges_e": [{"site": "Mg1", "mean": 2.11, "tensor": [[2.08, 0.03, -0.01], [0.03, 2.13, 0.19], [0, 0.13, 2.11]]}, {"site": "Mg2", "mean": 2.16, "tensor": [[2.07, -0.02, 0], [-0.01, 2.19, 0.04], [-0.02, 0.02, 2.23]]}, {"site": "B1", "mean": 2.14, "tensor": [[1.53, -0.41, 0.58], [-0.49, 2.57, 0.12], [0.5, 0.4, 2.32]]}, {"site": "B2", "mean": 2.11, "tensor": [[1.17, -0.54, 0.22], [-0.46, 2.44, 0.11], [0.27, -0.15, 2.71]]}, {"site": "O1", "mean": -1.7, "tensor": [[-1.34, 0.46, -0.54], [0.45, -2.0, 0.56], [-0.52, 0.52, -1.74]]}, {"site": "O2", "mean": -1.71, "tensor": [[-1.35, -0.04, -0.15], [0, -1.72, -0.43], [-0.12, -0.53, -2.06]]}, {"site": "O3", "mean": -1.71, "tensor": [[-1.34, 0.18, 0.08], [0.12, -2.0, -0.48], [0.06, -0.35, -1.78]]}, {"site": "O4", "mean": -1.67, "tensor": [[-1.38, 0.06, -0.17], [0.06, -1.21, -0.01], [-0.15, 0.03, -2.41]]}, {"site": "O5", "mean": -1.74, "tensor": [[-1.44, 0.29, 0], [0.3, -2.39, -0.08], [-0.02, -0.07, -1.38]]}], "infrared_active_frequencies_cm-1": [144, 198, 229, 274, 283, 288, 337, 352, 372, 374, 400, 430, 489, 542, 606, 672, 705, 712, 835, 1026, 1144, 1278, 1418, 1496], "permittivity_that_each_adds": [0.21, 0.36, 0.16, 0.1, 0.09, 0.05, 0.27, 0.39, 0.32, 0.61, 0.31, 0.19, 0.06, 0.01, 0.1, 0.18, 0.04, 0.02, 0.0, 0.03, 0.25, 0.05, 0.16, 0.03], "other_optical_frequencies_cm-1": [125, 156, 163, 188, 209, 238, 270, 294, 311, 337, 346, 355, 369, 412, 424, 483, 554, 634, 695, 705, 712, 846, 1027, 1181, 1289, 1417, 1477], "highest_polar_longitudinal_frequency_cm-1": 1571}, "measured": ["Measured on Mg2B2O5 (suanite, P21/c): refractive index 1.639 (at 589 nm, biaxial crystal).", "Measured: static permittivity 6.6 (polycrystal, 97% dense, dielectric resonator)."], "structure": {"cell": {"a": 3.111, "b": 6.161, "c": 9.203, "alpha": 104.43, "beta": 90.28, "gamma": 92.09}, "sites": [["Mg", "2i", 0.2314, 0.2098, 0.3543], ["Mg", "2i", 0.2655, 0.6271, 0.8973], ["B", "2i", 0.1642, 0.1205, 0.8308], ["B", "2i", 0.1996, 0.6817, 0.3569], ["O", "2i", 0.0631, 0.8618, 0.3001], ["O", "2i", 0.2356, 0.3042, 0.9466], ["O", "2i", 0.2419, 0.4776, 0.2583], ["O", "2i", 0.2706, 0.7248, 0.5053], ["O", "2i", 0.277, 0.9069, 0.8197]], "relaxed_in": "r²SCAN", "starting_structure": "a measured one from the Crystallography Open Database"}, "ground_state": {"method": "r²SCAN", "program": "dft", "energy_above_hull_meV_per_atom": 0, "magnetic_order": "none"}, "notes_on_the_results": {"notes": ["Of the 4.00 that the ions add to the mean permittivity, 0.61 comes from the vibration at 374 cm⁻¹ (kinetic energy 55% Mg and 39% O), 0.39 from that at 352 cm⁻¹ (57% O and 41% Mg) and 0.36 from that at 198 cm⁻¹ (76% O and 20% Mg). The lowest vibration that adds 0.1 or more is at 144 cm⁻¹ (51% O and 46% Mg), and adds 0.21. The polar vibrations' mean frequency, weighted by what each adds and taken over inverse squares, is 309 cm⁻¹.", "The lowest optical vibration's kinetic energy is 63% O and 31% Mg, and the highest one's 70% B and 30% O.", "The structure's symmetry forbids piezoelectricity."]}, "run_times": {"this_property": ["r²SCAN DFPT Γ-point phonons, permittivity and Born charges with their ground state (18 atoms, 60 k-points): 3.4 min on 16 vCPUs (AMD EPYC)."]}}